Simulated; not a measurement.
{"formula": "La3Al11", "space_group": "Immm", "property": "surface energy and work function", "of": {"face": "(1 0 0)", "termination": "La3Al11, with La3Al11 at 2.22 Å beneath it as cut"}, "method": {"name": "r²SCAN on a slab", "program": "dft", "known_error": "In our r²SCAN tests, work functions were 0.2 eV too low on average and up to 0.7 (37 faces of 16 crystals), and five elements' mean surface energies within 21% of measurement; compounds' are untested."}, "notes": ["The surface stress is rough: in our test on one face of a metal, it went from 0.8 to 1.9 N/m with the mesh and the thickness.", "The cut breaks 24.1 La–Al (3.24 to 3.61 Å) and 15.1 Al–Al (2.66 to 3.11 Å) bonds per nm², for the two new faces together.", "The slab is bare and stoichiometric. A learned potential (PET-OMat) chose its cut and starting positions, from which r²SCAN relaxed it. A reconstruction may have been missed, and no other thickness was tried."], "structure": {"cell": {"a": 4.435, "b": 10.064, "c": 13.168}, "sites": [["La", "2a", 0, 0, 0], ["La", "4i", 0, 0, 0.3166], ["Al", "2d", 0.5, 0, 0.5], ["Al", "4h", 0, 0.2165, 0.5], ["Al", "8l", 0, 0.2742, 0.1358], ["Al", "8l", 0, 0.3663, 0.3337]], "relaxed_in": "r²SCAN", "starting_structure": "a calculated one from the Materials Project", "slab": {"atoms": 70, "thickness_A": 11.1, "surface_cell": {"a": 10.06, "b": 13.17, "gamma": 90.0}}}, "values": {"surface_energy_J_per_m2": 1.03, "work_function_eV": 3.77, "tensile_surface_stress_averaged_over_directions_N_per_m": 1.7, "outer_atoms_move_out_from_slab_middle_A": {"La": {"least": -0.13, "greatest": 0.03}, "Al": {"least": -0.26, "greatest": 0.09}}}, "ground_state": {"method": "r²SCAN", "program": "dft", "energy_above_hull_meV_per_atom": 0, "magnetic_order": "none"}, "run_times": {"this_property": ["The learned potential PET-OMat, first guess at the structure, which DFT may not use (14 atoms): 11 s on 4 vCPUs (AMD EPYC).", "The learned potential PET-OMat, screening and relaxations of candidate slabs, 3 runs (at most 112 atoms): from 29 s (1 face) to 3.7 min (14 faces) on 16 vCPUs, summing to 5.1 min.", "r²SCAN relaxation in a fixed cell, 4 runs (cell with vacuum, 5 steps): from 51 s (28 atoms, 45 k-points) to 69 s (56 atoms, 25 k-points) on 16 vCPUs (AMD EPYC), summing to 3.9 min.", "r²SCAN single point, 8 runs: from 17 s (14 atoms, 900 k-points) to 69 s (56 atoms, 49 k-points, cell with vacuum) on 16 vCPUs (AMD EPYC), summing to 6.5 min.", "Together these used 4.2 vCPU-hours.", "These runs were for 4 cuts of its faces together."]}}